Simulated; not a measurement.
{"formula": "Sr6MnIn(BO3)6", "space_group": "P-1", "property": "surface energy and band edges", "of": {"face": "(1 -1 2)", "termination": "O, with O at 0.25 Å, 2 O at 0.37 Å, B at 0.65 Å and Sr at 0.81 Å beneath it as cut"}, "method": {"name": "r²SCAN+U (U = 1.7 eV on Mn) on a slab, with HSE06 for the band edges that are marked so", "program": "dft", "known_error": "Magnets with a gap are untested, and on ten faces of other crystals ionisation energies were on average 0.8 eV too low in r²SCAN and 0.4 eV off in HSE06, and up to 1.7 and 1.1 too low. No slab in those tests had a U."}, "notes": ["The slab was started in the crystal's magnetic order, and no other was tried at the face.", "The band edges are the crystal's own, and leave out the face's states in the gap.", "The moments are sizes, for each element's outermost atoms, however deep those lie. Each is within a sphere whose radius is about 0.4 of its atom's shortest bond, so a change in that bond at the face changes the value by that alone.", "The cut parts a slightly buckled plane of atoms, and a face that ends in the whole plane can have very different values.", "The cut breaks 15.6 Sr–O (2.53 to 2.78 Å), 1.6 B–O (1.40 Å), 1.6 In–O (2.18 Å) and 1.6 Mn–O (2.18 Å) bonds per nm², for the two new faces together.", "In the slab's middle, the orbitals that have a U started from the crystal's own filling. Near its faces they went on from a thinner slab's, which had started from that too. The free atoms were slightly shaken. The outer ions' other fillings weren't searched, and one may lie lower.", "The slab is bare and stoichiometric. A learned potential (PET-OMat) chose its cut and starting positions, from which r²SCAN+U relaxed it, with its middle held. A reconstruction may have been missed.", "The remaining notes are on the crystal's structure and ground state.", "In our tests on oxides, the gap in r²SCAN with a U missed measured ones by 0.5 eV on average, and was about as often too wide as too narrow.", "r²SCAN+U can choose the wrong magnetic order, or give one to a crystal that really has none.", "With a U, an order of the d orbitals can distort a crystal far more than it really does."], "caution": "Some of these results are doubtful; see the notes after them.", "values": {"surface_energy_J_per_m2": 0.92, "ionisation_energy_eV": 5.39, "electron_affinity_eV": 3.93, "ionisation_energy_hse06_eV": 6.3, "electron_affinity_hse06_eV": 3.28, "gap_at_face_eV": 1.1, "filled_surface_states_above_valence_top_eV": 0.25, "empty_surface_states_below_conduction_bottom_eV": 0.1, "tensile_surface_stress_averaged_over_directions_N_per_m": -0.5, "outer_atoms_move_out_from_slab_middle_A": {"O": -0.37}, "moment_within_spheres_of_topmost_atoms_μB": {"Mn": 3.08}, "their_moment_within_spheres_in_the_crystal_μB": {"Mn": 3.39}}, "structure": {"cell": {"a": 7.573, "b": 7.585, "c": 7.714, "alpha": 104.63, "beta": 105.54, "gamma": 105.32}, "sites": [["Sr", "2i", 0.153, 0.6695, 0.7624], ["Sr", "2i", 0.2328, 0.8482, 0.337], ["Sr", "2i", 0.3344, 0.2384, 0.8448], ["Mn", "1a", 0, 0, 0], ["In", "1h", 0.5, 0.5, 0.5], ["B", "2i", 0.1266, 0.2057, 0.4603], ["B", "2i", 0.2075, 0.4508, 0.1286], ["B", "2i", 0.449, 0.1309, 0.2064], ["O", "2i", 0.0034, 0.9372, 0.7089], ["O", "2i", 0.0625, 0.3142, 0.5825], ["O", "2i", 0.0713, 0.2679, 0.0044], ["O", "2i", 0.2275, 0.5081, 0.3205], ["O", "2i", 0.268, 0.0029, 0.0684], ["O", "2i", 0.2998, 0.5743, 0.0537], ["O", "2i", 0.3255, 0.2291, 0.5123], ["O", "2i", 0.4282, 0.9436, 0.6982], ["O", "2i", 0.4933, 0.6734, 0.7718]], "relaxed_in": "r²SCAN+U (U = 1.7 eV on Mn)", "starting_structure": "a calculated one from the Materials Cloud three-dimensional crystals database, as copied in the data set Massive Atomic Diversity", "slab": {"atoms": 192, "thickness_A": 18.0, "surface_cell": {"a": 9.19, "b": 14.37, "gamma": 103.2}}}, "ground_state": {"method": "r²SCAN+U", "program": "dft", "energy_above_hull_meV_per_atom": 0, "magnetic_order": "ferromagnetic", "kind_of_order_is_decided_in_this_method": false}, "notes_on_the_results": {"notes": ["Relaxing forms new B–O bonds of 1.47 Å in place of severed ones.", "In HSE06 the crystal and the slab may have their open shells in different states, so its band edges are less sure.", "The remaining notes are on the crystal's structure and ground state.", "The crystal's relaxation began in space group R-3 with 32 atoms in the primitive cell, and didn't keep that symmetry.", "The magnetic order is undecided, since the lowest states are too close to rank with confidence. The spins lie 7.6 Å or more apart and hardly couple, so they would be paramagnetic at all but the lowest temperatures.", "The gap depends on the order: in r²SCAN+U and on the same k-points, another state, with opposed spins and no net moment, has a gap that is 0.07 eV wider."]}, "run_times": {"this_property": ["The learned potential PET-OMat, first guess at the structure, which DFT may not use (32 atoms): 14 s on 4 vCPUs (AMD EPYC).", "The learned potential PET-OMat, screening and relaxations of candidate slabs, 6 runs: from 8 s (at most 96 atoms) to 10 min (at most 96 atoms, 13 faces) on 16 vCPUs, summing to 33 min.", "r²SCAN+U relaxation in a fixed cell, 9 runs (spin-polarised): from 49 s (32 atoms, 30 k-points, 7 steps) to 15 min (256 atoms, 3 k-points, cell with vacuum, 7 steps) on 16 vCPUs, summing to 55 min.", "r²SCAN+U single point, 12 runs (spin-polarised): from 14 s (32 atoms, 30 k-points) to 8.8 min (160 atoms, 8 k-points, cell with vacuum) on 16 vCPUs (AMD EPYC), summing to 44 min.", "r²SCAN+U single point with band energies, 3 runs (spin-polarised): from 13 s (32 atoms, 3×3×3 k-mesh, bands at 1 k-point) to 20 min (256 atoms, 3 k-points, bands at 11 k-points, cell with vacuum) on 16 vCPUs (AMD EPYC), summing to 36 min.", "HSE06 single point with band energies (32 atoms, 3×3×3 k-mesh, bands at 1 k-point, spin-polarised): 71 s on 16 vCPUs (AMD EPYC).", "HSE06 single point (128 atoms, 2 k-points, spin-polarised, cell with vacuum): 75 min on 32 vCPUs (Intel Xeon).", "Together these used 85 vCPU-hours.", "These runs were for 4 cuts of its faces together."]}}